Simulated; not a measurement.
{"formula": "MnFe14Ge", "space_group": "Cmmm", "property": "magnetic moments under pressure", "method": {"name": "r²SCAN, from cells of slightly less and more volume with the shape and atoms relaxed, at 0 K", "program": "dft", "known_error": "In our tests of r²SCAN on three strongly magnetic metals, the net moment's fall with pressure was within 12% of the measured one in two of them, but three times too small in YFe₂, and in 29 crystals whose d ln m/d ln V was 1 or more, another meta-GGA found no magnetic order in half, and typically differed by a factor of two in the rest."}, "notes": ["The remaining notes are on the crystal's structure and ground state.", "r²SCAN puts the magnetic metals Cr, Fe and Co too low in energy beside many of their compounds, so one that has been made can seem unstable, most of all where that element is among its competing phases.", "r²SCAN can give a metal moments that are too large, or that the real one lacks, and can choose the wrong order."], "structure": {"cell": {"a": 5.773, "b": 8.135, "c": 8.116}, "sites": [["Mn", "2a", 0, 0, 0], ["Fe", "2c", 0.5, 0, 0.5], ["Fe", "2d", 0, 0, 0.5], ["Fe", "4e", 0.25, 0.25, 0], ["Fe", "4f", 0.25, 0.25, 0.5], ["Fe", "8n", 0, 0.2489, 0.2478], ["Fe", "8o", 0.2494, 0, 0.2573], ["Ge", "2b", 0.5, 0, 0]], "relaxed_in": "r²SCAN", "starting_structure": "a calculated one from the Alexandria database"}, "values": {"log_moment_slope_with_log_volume": 0.83, "hydrostatic_bulk_modulus_GPa": 144}, "ground_state": {"method": "r²SCAN", "program": "dft", "energy_above_hull_meV_per_atom": 37, "magnetic_order": "ferromagnetic"}, "notes_on_the_results": {"notes": ["With 2% less and more volume (steps of 0.02 in ln V), and the shape and atoms relaxed, in the same magnetic order, the pressure changes by +3.01 and −2.76 GPa, which is a bulk modulus of 144 GPa. Each 1% of volume changes a by 0.31%, b by 0.37% and c by 0.31%.", "The integral of the spin density's size, which is 2.75 μB per atom, changes by −1.70% when squeezed and by +1.63% when stretched, so d ln m/d ln V is 0.83. The net moment changes by −0.646 and +0.623 μB per formula unit."]}, "run_times": {"this_property": ["r²SCAN relaxation in a fixed cell, 8 runs (16 atoms, 500 k-points, spin-polarised): from 27 s (1 step) to 93 s (3 steps) on 16 vCPUs (AMD EPYC), summing to 6.7 min."]}}